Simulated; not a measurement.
{"formula": "Y2Mo4O15", "space_group": "P2_1/c", "property": "an insulator's quasiparticle gap, with spin–orbit coupling", "method": {"name": "G₀W₀ with spin–orbit coupling, starting from the crystal as relaxed in r²SCAN", "program": "dft", "run_in": "G₀W₀ with spin–orbit coupling", "as_run": ["G₀W₀ from r²SCAN, by the DFT code, on the structure that r²SCAN relaxed in the DFT code, with the screening's full dependence on frequency and without phonons. Each band edge is then moved as spin–orbit coupling moves it in r²SCAN."], "by_quantity": ["band gap, least direct gap: G₀W₀ from r²SCAN, plus r²SCAN's shift by spin–orbit coupling"], "in_general": "One step of many-body perturbation theory corrects the band edges, usually r²SCAN's. With elements beyond Ni, each then moves as spin–orbit coupling moves it in r²SCAN. Excitons and phonons are left out. On 23 heavy-atom crystals it missed measured gaps by 0.2 eV on average and 0.9 at worst, mostly too wide. Beyond those, CsF's was 0.8 too narrow. Copper's filled d levels make gaps about 1 eV too narrow, probably partly because our basis is incomplete. The DFT code calculates the quasiparticle levels, and r²SCAN's with and without the coupling. Our own scripts extrapolate the first in plane waves and k-points, interpolate them onto the crystal's denser bands, and add the coupling's effect.", "caveats": ["No parameter was fitted to measurement, but r²SCAN is G₀W₀'s usual start here because it came nearest to measured gaps in tests, which may have included this crystal."]}, "notes": ["G₀W₀ from r²SCAN, by the DFT code, on the structure that r²SCAN relaxed in the DFT code, with the screening's full dependence on frequency and without phonons. Each band edge is then moved as spin–orbit coupling moves it in r²SCAN."], "caution": "Some of these results are doubtful; see the notes after them.", "values": {"band_gap_by_G₀W₀_plus_r²SCAN's_shift_by_spin–orbit_coupling_in_eV": 5.75, "least_direct_gap_by_G₀W₀_plus_r²SCAN's_shift_by_spin–orbit_coupling_in_eV": 5.8, "excess_of_the_least_direct_gap_over_the_band_gap_by_G₀W₀_plus_r²SCAN's_shift_by_spin–orbit_coupling_in_eV": 0.05}, "structure": {"cell": {"a": 6.818, "b": 9.605, "c": 10.587, "beta": 105.27}, "sites": [["Y", "4e", 0.2892, 0.0231, 0.7246], ["Mo", "4e", 0.1196, 0.0962, 0.1551], ["Mo", "4e", 0.4195, 0.7435, 0.9893], ["O", "2a", 0, 0, 0], ["O", "4e", 0.0523, 0.0292, 0.2914], ["O", "4e", 0.1108, 0.2227, 0.6461], ["O", "4e", 0.2557, 0.6352, 0.3843], ["O", "4e", 0.2814, 0.6529, 0.0821], ["O", "4e", 0.3767, 0.0567, 0.1812], ["O", "4e", 0.3802, 0.168, 0.9006], ["O", "4e", 0.4791, 0.1266, 0.6039]], "relaxed_in": "r²SCAN", "starting_structure": "a measured one from the Crystallography Open Database"}, "notes_on_the_results": {"notes": ["Band gap in G₀W₀, with spin–orbit coupling: 5.75 eV, indirect, from the zone-boundary point k = (0.5, 0, 0) to Γ. The least direct gap is 5.80 eV, at the zone-boundary point k = (0.5, 0, 0). Other k-points, in another valley or along a flat band, lie so near an edge in energy that whether the gap is direct is too close to tell. Taken at face value, the valence band is 0.01 eV lower at the zone-boundary point k = (0.5, 0, −0.5) than at the zone-boundary point k = (0.5, 0, 0), and the conduction band is 0.05 eV higher at the zone-boundary point k = (0.5, 0, 0) than at Γ. Here k is in the reciprocal axes of the conventional cell. Without the coupling the band gap is 5.75 eV. The steps and the error that follow are of that gap.", "In r²SCAN, G₀W₀'s two edge states lie 3.76 eV apart. With bare exact exchange in place of r²SCAN's exchange and correlation they would lie 13.7 eV apart, so screening takes back 8.0 eV. The quasiparticles' weights Z are 0.75 at the top and 0.79 at the bottom.", "Convergence: 12 k-points, with the screening and the empty bands cut off at 100 eV, give an unconverged 5.66 eV. Extrapolating the mesh, from 4 and 12 points, changes that by −0.01 eV. Extrapolating the basis, by runs with harder PAW files and cutoffs of up to 260 eV on a coarser mesh, and by a remainder that is fitted to higher cutoffs in small cells, changes it by +0.10 eV. An edge lies between the mesh's points, where the correction is interpolated. The numerical error is about ±0.06 eV, mostly from the basis."], "on_the_method": {"caveats": ["An edge lies between the mesh's points, where the correction is interpolated. The numerical error is about ±0.06 eV, mostly from the basis."], "uncertainty_of_the_calculation": {"band gap": "0.06 eV"}}}, "run_times": {"this_calculation": ["G₀W₀@r²SCAN quasiparticle energies with their ground state, 2 runs (42 atoms): 61 s (2 k-points, 1,802 bands, 105 eV screening cutoff) and 67 s (4 k-points, 1,687 bands, 100 eV screening cutoff) on 16 vCPUs (AMD EPYC).", "G₀W₀@r²SCAN quasiparticle energies with their ground state, 3 runs (42 atoms): from 2.8 min (2 k-points, 3,387 bands, 165 eV screening cutoff) to 12 min (2 k-points, 6,536 bands, 260 eV screening cutoff) on 60 vCPUs (Intel Xeon), summing to 18 min.", "G₀W₀@r²SCAN quasiparticle energies with their ground state (42 atoms, 2 k-points, 1,687 bands, 100 eV screening cutoff): 5.1 min on 4 vCPUs (Intel Xeon).", "r²SCAN single point with band energies (42 atoms, 20 k-points, bands at 5 k-points): 13 s on 16 vCPUs (AMD EPYC).", "r²SCAN+SOC single point with band energies (42 atoms, 20 k-points, with a search for the band edges over many further k-points): 65 s on 16 vCPUs (AMD EPYC).", "Together these used 19 vCPU-hours."]}}